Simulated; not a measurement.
{"material": "amorphous Hf₇₄La₁₇Si₉ oxide", "nominal_atomic_percent": {"Hf": 25.39, "La": 5.83, "O": 65.69, "Si": 3.09}, "how_its_cells_were_made": "The learned potential PET-MAD-S 1.6 cooled 6 melts of about 101 atoms (starting temperature 4300 to 4500 K) at 94 to 99 K/ps, with its pressure corrected to DFT's, to 45% of their starting temperature, and then to 300 K in a few ps. VASP, in r²SCAN+rVV10 without spin, then relaxed each glass's atoms and volume at 0 K. Springs kept the hot anions from pairing. So fast a quench leaves more disorder than a real glass has, and the composition may really crystallise or unmix.", "cell": "Number 6 of 6. One cell's values scatter about the glass's.", "atoms_in_the_cell": {"Hf": 26, "La": 6, "O": 67, "Si": 3}, "structure": {"method": "A learned potential's quench, last relaxed in r²SCAN+rVV10 by our DFT code.", "cubic_cell_side_angstrom": 11.06, "positions_angstrom": {"Hf": [[4.4, 0.65, 6.42], [9.07, 4.74, 9.53], [4.44, 0.56, 1.78], [2.11, 9.67, 10.59], [0.36, 6.09, 6.71], [0.13, 8.51, 3.44], [8.31, 7.94, 9.02], [4.05, 4.32, 10.96], [6.06, 10.29, 4.36], [8.12, 10.21, 2.19], [2.04, 0.68, 4.05], [5.22, 9.0, 0.35], [1.33, 1.49, 0.43], [1.39, 0.89, 7.91], [10.85, 9.23, 7.61], [2.83, 3.46, 6.37], [0.24, 6.5, 0.1], [9.58, 11.05, 5.01], [5.48, 5.72, 2.32], [9.79, 3.77, 1.57], [6.88, 2.56, 1.09], [1.11, 3.92, 9.22], [5.41, 8.95, 8.05], [4.53, 1.36, 9.64], [5.8, 4.87, 8.06], [2.82, 6.89, 8.95]], "La": [[10.74, 3.25, 5.19], [8.3, 7.21, 5.5], [6.71, 2.65, 4.63], [9.34, 0.85, 9.99], [1.89, 5.49, 3.29], [2.85, 8.55, 5.56]], "O": [[5.2, 3.31, 9.26], [4.96, 10.94, 8.26], [2.05, 2.6, 4.71], [7.99, 0.68, 0.87], [9.22, 3.13, 8.31], [9.87, 5.35, 5.73], [8.11, 3.23, 2.55], [8.77, 1.86, 6.0], [6.92, 3.38, 7.09], [10.27, 9.22, 5.56], [1.66, 9.74, 3.81], [9.44, 5.85, 1.34], [2.77, 0.54, 10.15], [6.34, 6.07, 6.18], [4.46, 2.46, 5.65], [4.3, 4.89, 6.55], [1.53, 4.88, 5.53], [7.21, 8.45, 7.38], [3.45, 9.8, 1.09], [9.77, 7.48, 7.47], [8.37, 3.35, 10.91], [5.87, 1.72, 2.65], [0.05, 4.14, 2.98], [2.48, 3.08, 10.58], [7.88, 0.37, 3.85], [1.24, 7.9, 10.1], [0.48, 1.84, 9.53], [7.44, 8.95, 4.18], [0.99, 7.25, 4.77], [8.29, 8.33, 1.36], [10.62, 2.05, 1.05], [5.42, 4.65, 4.11], [5.37, 0.03, 10.97], [4.51, 5.74, 9.5], [1.39, 10.07, 8.63], [4.74, 2.3, 0.48], [1.02, 2.87, 7.28], [2.49, 1.26, 2.1], [4.1, 0.07, 3.93], [0.01, 1.01, 4.34], [10.78, 5.17, 8.42], [6.54, 8.62, 9.85], [7.48, 5.76, 8.81], [3.6, 4.98, 1.76], [9.58, 6.77, 10.09], [0.61, 10.68, 0.33], [3.88, 8.62, 9.8], [9.91, 10.07, 3.08], [7.32, 6.27, 2.91], [6.01, 4.48, 0.86], [4.95, 9.59, 6.0], [3.3, 1.87, 7.86], [10.7, 0.2, 7.08], [2.22, 5.1, 7.96], [6.29, 0.64, 5.76], [5.96, 10.06, 2.2], [5.1, 7.37, 1.39], [4.11, 6.73, 4.47], [0.79, 7.31, 1.87], [2.41, 0.08, 6.11], [9.5, 9.56, 9.11], [4.11, 7.56, 7.47], [2.03, 5.57, 10.48], [9.57, 7.29, 3.46], [10.81, 4.44, 10.82], [1.4, 7.76, 7.41], [7.65, 1.1, 8.45]], "Si": [[8.6, 6.95, 2.21], [5.03, 5.69, 5.31], [8.09, 2.3, 7.47]]}}, "density": {"method": "The volume that VASP's r²SCAN+rVV10 gave after the learned potential's quench.", "known_error": "It was 4% from the measured density (root mean square) in 45 oxide glasses and dense films.", "g_per_cm3": 8.14}, "thermal_conductivity": {"method": "Calculated by the harmonic theory of Allen and Feldman, in r²SCAN+rVV10 without spin, by our plane-wave PAW DFT code. That relaxed the cell's atoms again at its volume, to 0.003 eV/Å, and found its force constants by perturbation theory, at 500 eV and Γ. They were interpolated to 4×4×4 wavevectors, with the long-ranged forces of the Born charges. A mode's diffusivity sums its couplings to the others by the heat flux, and we gave that sum's delta function a Gaussian's standard deviation of 1.1 meV, which is four spacings of the lower half of the modes. The modes have Bose–Einstein statistics, and the structure is frozen at every temperature. Anharmonicity, the long free paths of sound waves, any electrons' heat and a film's interfaces are left out.", "known_error": "It usually reads low, and it failed its check on films. For about 55 bulk oxide glasses at room temperature, it gave a median 0.8 of the measured value, and 0.65 to 1.1 for eight in ten. About a quarter of those were measured as diffusivities, which we multiplied by our own heat capacities. For 19 oxide and nitride films the median was 0.8 too, but that range was 0.5 to 1.6, and it predicted the changes between one laboratory's films no better than assuming none. In–Zn and In–Ga–Zn oxides read 0.45 to 0.75, and no oxide of Hf or Zr could be checked. Other temperatures are nearly unchecked, and the cold values can be much lower still, as Si₃N₄'s was at 100 K.", "at_300_k_w_per_m_k": 0.738, "along_x_y_and_z_at_300_k_w_per_m_k": [0.754, 0.767, 0.693], "by_temperature_w_per_m_k": {"100 K": 0.377, "150 K": 0.511, "200 K": 0.612, "250 K": 0.685, "300 K": 0.738, "400 K": 0.803, "500 K": 0.839, "600 K": 0.86}}, "dielectric_response": {"method": "Perturbation theory in r²SCAN+rVV10 by our DFT code, on a shifted 2×2×2 mesh, with the ions' part from the harmonic modes at Γ. One soft mode can dominate that part in a cell.", "known_error": "These weren't themselves checked against measurements. In 356 oxide cells both constants were a median 2% above those of a method in VASP, whose static constant erred by about 25% against measured oxides. That one was 1.6 to 1.8 times too high for five of nine films with much La or Zr, and only 0.4 to 0.6 of the four highest measured constants, those of Nb₂O₅, SrTa₂O₆, LaLuO₃ and a bismuth borate.", "electronic_dielectric_constant": 4.07, "static_dielectric_constant": 17.4, "mean_born_charges_e": {"Hf": 4.88, "La": 4.24, "O": -2.43, "Si": 3.43}}, "run_times": ["r²SCAN+rVV10 relaxation, perturbation theory with a field and Allen–Feldman sums in our DFT code (102 atoms): 946 s on 16 vCPUs (AMD EPYC)."]}